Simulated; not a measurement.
{"formula": "InTeS", "space_group": "P2_1/c", "property": "surface energy and band edges", "of": {"face": "(0 1 0)", "termination": "InTe, with 2 S at 0.35 Å beneath it as cut"}, "method": {"name": "r²SCAN+rVV10 on a slab, with HSE06 for the band edges that are marked so", "program": "dft", "known_error": "In our tests on ten faces, ionisation energies were on average 0.4 eV off in HSE06 and 0.8 in r²SCAN, and up to 1.1 and 1.7 too low (MgO), and seven faces' affinities 0.3 and 0.4 eV off on average, and up to 0.9 and 1.2; the surface energy is untested."}, "notes": ["The slab is bare and stoichiometric. A learned potential (PET-OMat) chose its cut and starting positions, from which r²SCAN+rVV10 relaxed it, with its middle held. A reconstruction may have been missed.", "The values leave out spin–orbit coupling."], "caution": "Some of these results are doubtful; see the notes after them.", "structure": {"cell": {"a": 7.084, "b": 5.665, "c": 8.256, "beta": 90.53}, "sites": [["In", "4e", 0.1486, 0.1935, 0.3741], ["Te", "4e", 0.4785, 0.684, 0.6165], ["S", "4e", 0.0533, 0.7498, 0.8772]], "relaxed_in": "r²SCAN+rVV10", "starting_structure": "a calculated one from the Alexandria database", "slab": {"atoms": 72, "thickness_A": 17.0, "surface_cell": {"a": 7.08, "b": 16.51, "gamma": 90.5}}}, "values": {"surface_energy_J_per_m2": 0.35, "ionisation_energy_eV": 4.87, "electron_affinity_eV": 4.75, "ionisation_energy_hse06_eV": 5.05, "electron_affinity_hse06_eV": 4.56, "gap_at_face_eV": 0.11, "tensile_surface_stress_averaged_over_directions_N_per_m": 0.3, "outer_atoms_move_out_from_slab_middle_A": {"In": {"least": -0.94, "greatest": -0.53}, "Te": {"least": -0.42, "greatest": 0.67}}}, "ground_state": {"method": "r²SCAN+rVV10", "program": "dft", "energy_above_hull_meV_per_atom": 58, "magnetic_order": "none"}, "notes_on_the_results": {"notes": ["Relaxing forms new Te–Te bonds of 2.81 Å in place of severed ones, and doubles the face's cell.", "The surface energy isn't converged with thickness: a thinner slab gives 0.43 J/m².", "The surface stress isn't converged with thickness: a thinner slab gives 0.1 N/m.", "The cut breaks 3.4 In–S (2.60 Å) and 1.7 Te–Te (2.85 Å) bonds per nm², besides 3.4 In–S (3.23 Å) contacts, for the two new faces together.", "Another cut of this face gives 0.71 J/m².", "The remaining notes are on the crystal's structure and ground state.", "In r²SCAN+rVV10, a gap as narrow as this crystal's is often half the real one, or less."]}, "run_times": {"this_property": ["The learned potential PET-OMat, first guess at the structure, which DFT may not use (12 atoms): 9 s on 4 vCPUs (AMD EPYC).", "The learned potential PET-OMat, screening and relaxations of candidate slabs, 3 runs (at most 128 atoms): from 56 s (1 face) to 5.5 min (12 faces) on 16 vCPUs (AMD EPYC), summing to 7.7 min.", "r²SCAN+rVV10 relaxation in a fixed cell, 2 runs (cell with vacuum, 7 steps): 76 s (72 atoms, 6 k-points) and 2.8 min (48 atoms, 8 k-points) on 16 vCPUs.", "r²SCAN+rVV10 single point, 2 runs (8 k-points, cell with vacuum): 41 s (48 atoms) and 67 s (72 atoms) on 16 vCPUs (AMD EPYC).", "r²SCAN+rVV10 single point, 2 runs (24 atoms): 22 s (48 k-points) and 65 s (64 k-points) on 4 vCPUs.", "r²SCAN+rVV10 relaxation in a fixed cell, 4 runs (cell with vacuum): from 49 s (36 atoms, 16 k-points, 6 steps) to 6.5 min (72 atoms, 8 k-points, 12 steps) on 16 vCPUs, summing to 13 min.", "r²SCAN+rVV10 relaxation in a fixed cell, 2 runs (24 atoms, cell with vacuum): 67 s (16 k-points, 6 steps) and 4.0 min (12 k-points, 8 steps) on 4 vCPUs.", "r²SCAN+rVV10 single point (120 atoms, 8 k-points, cell with vacuum): 7 s on one H100 GPU.", "r²SCAN+rVV10 single point, 5 runs (cell with vacuum): from 20 s (48 atoms, 3 k-points) to 99 s (72 atoms, 8 k-points) on 16 vCPUs (Intel Xeon), summing to 4.2 min.", "r²SCAN+rVV10 single point, 6 runs: from 14 s (12 atoms, 96 k-points) to 55 s (24 atoms, 20 k-points, cell with vacuum) on 4 vCPUs, summing to 3.8 min.", "r²SCAN+rVV10 single point with band energies, 4 runs (cell with vacuum): from 69 s (36 atoms, 20 k-points, bands at 22 k-points) to 6.3 min (120 atoms, 8 k-points, bands at 14 k-points) on 16 vCPUs (Intel Xeon), summing to 14 min.", "r²SCAN+rVV10 single point with band energies, 2 runs (12 atoms, bands at 1 k-point): 10 s (60 k-points) and 23 s (54 k-points) on 4 vCPUs (Intel Xeon).", "HSE06 single point with band energies (12 atoms, 54 k-points, bands at 3 k-points): 43 s on 16 vCPUs (Intel Xeon).", "HSE06 single point, 4 runs (cell with vacuum): from 1.7 min (24 atoms, 9 k-points) to 5.1 min (48 atoms, 3 k-points) on 16 vCPUs (Intel Xeon), summing to 14 min.", "Together these used 17 vCPU-hours and 7 s of an H100.", "These runs were for 4 cuts of its faces together."]}}